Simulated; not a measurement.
{"molecule": "MoCpCl2", "what": "The cross section and rate for the ionisation of dichloro(cyclopentadienyl)molybdenum by electrons, with its polarisability, in the gas", "formula": "C5H5Cl2Mo", "ligands": {"Cp": "cyclopentadienyl"}, "about": "Each species is calculated as one molecule in vacuum, in its lowest form found. Molecules are chosen to fill series, and some have never been made.", "series": ["The ions of MCpCl2, in the gas", "The ions of MoCl2X, in the gas", "The ions of MoCpX2, in the gas", "The ions of MoCpₙCl2, in the gas", "The ions of MoCp₃₋ₙClₙ, in the gas", "The ions of MoCpClₙ, in the gas"], "method": {"structure": "The lowest form found of the neutral, a quartet, from starts that the learned potential OrbMol-v2 proposed. It was relaxed in ωB97X-D3(BJ), in PySCF.", "cross_section": "The binary-encounter-Bethe (BEB) model of Kim and Rudd (Phys. Rev. A 50, 3954), a formula with no fitted constant, on the binding and kinetic energies of Hartree–Fock orbitals from PySCF 2.15.1. Those are in def2-TZVP. The level with the largest share (87%) of the orbital that ωB97X-D3(BJ)'s ion lacks is moved to ωB97M-V's vertical ionisation energy, as is any that lies above that, and the others keep Hartree–Fock's energies, which are often too deep. The rates depend strongly on those levels, so they're rougher than the peak. It's the total over all the ions that a collision gives, but leaves out excitation followed by autoionisation. Orbitals of like energies are listed together. Atoms beyond Ne have that basis uncontracted, and SBKJC core potentials, after Huo and Kim (Chem. Phys. Lett. 319, 576). Ionisation from those cores is left out.", "on_G₀W₀'s_levels": "The same sum, on ωB97X-D3(BJ)'s orbitals in that basis, with their binding energies from PySCF's G₀W₀ (density-fitted, by analytic continuation), and with no level moved. Each estimates a band of the photoelectron spectrum, without spin–orbit coupling, though beyond about 20 eV a real band often breaks up into satellites. Levels that DFT puts deeper than 40 eV only keep DFT's energies, and are marked so. A level's make-up is Löwdin's, in the free atoms' orbitals. Each spin has levels of its own, which only roughly stand for the ion's multiplets.", "dipole_and_polarisability": "ωB97M-V without its VV10 term, in PySCF, with all electrons in x2c-TZVPPall and diffuse functions. The polarisability is the electronic part alone, from the dipole in small static fields."}, "checks_against_measurements": ["On 1 measured peak cross section of a transition metal's compound, BEB on Hartree–Fock's levels is off by 0.30 Å² (2.0%), but that is too few to judge. BEB on G₀W₀'s levels is off by 9.7%.", "The rates, and the cross sections away from the peak, aren't checked.", "On 23 measured first photoelectron bands of transition metals' compounds (mostly closed shells), G₀W₀ is off by a mean of 0.25 eV (2.6%) and at most 0.7 eV, which passes the limit of 5% that was set beforehand. Their deeper levels aren't checked.", "On 16 measured polarisabilities (of hydrides, halides, three metallocenes and OsO4), ωB97M-V is off by a mean of 0.31 Å³ (3.6%), which passes the limit of 6% that was set beforehand, as do its trends. It had no case like this one, so this counts as unchecked."], "vertical_ionisation_energy_eV": {"ωB97M-V": 7.68, "PBE0-D3(BJ)": 7.56, "r²SCAN-D4": 7.39, "B2GP-PLYP-D3(BJ)": 7.44, "CCSD(T)": 7.57}, "Hartree–Fock_orbitals_[binding_eV,kinetic_eV,electrons]": [[9.6, 43.6, 1, "moved to the ionisation energy"], [10.1, 38.3, 1], [10.3, 29.0, 1], [10.5, 28.9, 1], [11.2, 29.8, 2], [11.4, 23.5, 2], [11.4, 39.2, 1], [11.7, 23.8, 2], [12.0, 21.7, 1], [12.2, 25.6, 1], [12.7, 24.9, 1], [12.9, 27.9, 1], [13.3, 30.1, 1], [13.3, 40.1, 1], [13.4, 35.7, 1], [14.0, 36.2, 1], [15.9, 36.7, 4], [16.2, 27.4, 2], [16.7, 33.9, 4], [20.8, 26.5, 2], [21.7, 36.1, 4], [27.6, 19.7, 1], [27.8, 23.1, 1], [27.9, 15.2, 2], [27.9, 39.9, 3], [28.0, 35.2, 1], [33.5, 38.9, 2], [48.6, 50.8, 2], [49.9, 49.4, 1], [54.5, 49.7, 3], [81.0, 33.1, 1], [85.2, 32.6, 1], [307.4, 435.9, 10]], "BEB_cross_section_Å²": {"8 eV": 0.0312, "10 eV": 0.238, "12 eV": 0.96, "15 eV": 3.5, "20 eV": 8.03, "30 eV": 14.4, "50 eV": 19.7, "70 eV": 20.8, "100 eV": 20.2, "200 eV": 16.0, "500 eV": 9.36, "1000 eV": 5.67}, "its_peak": {"eV": 73, "Å²": 20.8}, "BEB_rate_coefficient_for_Maxwellian_electrons_m³_per_s": {"kT = 2 eV": {"value": 6.3e-16, "with_the_methods'_highest_and_lowest_ionisation_energies": [6.3e-16, 6.8e-16]}, "kT = 3 eV": {"value": 4.7e-15, "with_the_methods'_highest_and_lowest_ionisation_energies": [4.7e-15, 4.9e-15]}, "kT = 5 eV": {"value": 2.9e-14, "with_the_methods'_highest_and_lowest_ionisation_energies": [2.9e-14, 3e-14]}, "kT = 10 eV": {"value": 1.5e-13, "with_the_methods'_highest_and_lowest_ionisation_energies": [1.5e-13, 1.5e-13]}}, "on_G₀W₀'s_levels": {"G₀W₀_levels_[binding_eV,kinetic_eV,electrons,make-up]": [[7.7, 48.4, 1, "53% Mo 4d, 39% Cl 3p"], [8.4, 45.2, 1, "52% Mo 4d, 43% Cl 3p"], [9.2, 45.4, 1, "72% Mo 4d"], [9.9, 27.6, 1, "72% Cl 3p, 26% C 2p"], [10.1, 28.3, 1, "67% Cl 3p, 31% C 2p"], [10.6, 26.3, 2, "55% Cl 3p, 41% C 2p"], [10.7, 23.3, 1, "89% Cl 3p"], [10.9, 26.2, 2, "60% Cl 3p, 36% C 2p"], [11.1, 29.0, 1, "43% Cl 3p, 33% C 2p"], [11.2, 23.9, 1, "76% Cl 3p"], [11.4, 31.3, 2, "46% Cl 3p, 34% Mo 4d"], [11.8, 26.5, 2, "80% Cl 3p"], [12.0, 30.7, 2, "58% Cl 3p, 29% Mo 4d"], [12.4, 32.3, 1, "48% Cl 3p, 27% Mo 4d"], [14.5, 37.2, 4, "77% C 2p"], [14.6, 27.6, 2, "85% C 2p"], [15.2, 34.6, 4, "68% C 2p, 26% H 1s"], [18.8, 26.8, 2, "54% C 2p, 29% H 1s"], [19.3, 36.9, 4, "49% C 2p, 26% C 2s"], [23.5, 15.3, 2, "89% Cl 3s"], [23.6, 25.5, 2, "60% Cl 3s"], [23.7, 33.0, 2, "36% C 2s, 34% Cl 3s"], [23.9, 42.2, 2, "55% C 2s, 29% C 2p"], [28.3, 39.5, 2, "61% C 2s, 24% C 2p"], [44.7, 50.5, 2, "98% Mo 4p", "DFT's"], [45.6, 49.4, 1, "96% Mo 4p", "DFT's"], [47.3, 49.9, 3, "98% Mo 4p", "DFT's"], [72.4, 33.2, 1, "97% Mo 4s", "DFT's"], [74.3, 33.1, 1, "97% Mo 4s", "DFT's"], [281.2, 435.4, 10, "99% C 1s", "DFT's"]], "BEB_cross_section_Å²": {"8 eV": 0.0249, "10 eV": 0.4, "12 eV": 1.71, "15 eV": 5.0, "20 eV": 10.5, "30 eV": 17.8, "50 eV": 23.4, "70 eV": 24.3, "100 eV": 23.3, "200 eV": 18.2, "500 eV": 10.6, "1000 eV": 6.36}, "its_peak": {"eV": 70, "Å²": 24.3}, "BEB_rate_coefficient_for_Maxwellian_electrons_m³_per_s": {"kT = 2 eV": 9.5e-16, "kT = 3 eV": 6.8e-15, "kT = 5 eV": 3.9e-14, "kT = 10 eV": 1.9e-13}, "agreement": "Its first level, at 7.72 eV, is 1% above ωB97M-V's vertical ionisation energy. Its peak is 17% above that on Hartree–Fock's levels, and its rate at kT = 3 eV is 42% above theirs."}, "in_ωB97M-V": {"dipole_moment_D": 6.35, "mean_polarisability_Å³": 17.7}, "atoms_in_ωB97X-D3(BJ)_Å": "Mo 0.000 0.000 0.000; C -1.546 -1.638 0.419; C -0.319 -2.079 0.982; C 0.053 -1.138 1.983; C -0.982 -0.152 2.086; C -1.966 -0.457 1.117; H -2.082 -2.119 -0.399; H 0.267 -2.939 0.657; H 0.964 -1.170 2.581; H -0.986 0.706 2.758; H -2.866 0.122 0.912; Cl -0.106 2.268 -0.436; Cl 1.573 -0.573 -1.596", "run_times": ["ωB97X-D3(BJ) relaxations of a neutral species, with its vibrations, and its single points in four functionals and with spin–orbit coupling, and its ions at that structure, its Hartree–Fock orbitals and its dipole in small fields, in PySCF (13 atoms): 1,974 s on 8 vCPUs (AMD EPYC).", "ωB97X-D3(BJ) single points of a neutral and its cation, with the neutral's Hartree–Fock orbitals and G0W0 levels, in PySCF (13 atoms): 163 s on 8 vCPUs (AMD EPYC)."]}